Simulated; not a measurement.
{"formula": "La2AuGa12", "space_group": "P4/nbm", "property": "plasma frequency and Fermi velocity", "method": {"name": "r²SCAN", "program": "The DFT code and BoltzTraP2 26.3.1", "known_error": "In our tests on 28 metals, its plasma frequencies missed the measured ones by 13% in the median and were mostly too high, most of all in the magnets Fe and FeSn, at 1.7 and 2.6 times the measured."}, "notes": ["BoltzTraP2 interpolated the bands from 594 irreducible k-points. The sums over the Fermi surface are at 300 K, without spin–orbit coupling. The plasma frequency is Drude's, unscreened. All electrons are taken to have one mean free path λ, which isn't calculated. Correlations that make electrons heavier are left out."], "caution": "The crystal's structure or ground state is in some doubt; see the notes after the results.", "structure": {"origin_choice": 2, "cell": {"a": 6.266, "c": 15.418}, "sites": [["La", "4h", 0.75, 0.25, 0.2489], ["Au", "2c", 0.75, 0.25, 0], ["Ga", "4g", 0.25, 0.25, 0.178], ["Ga", "4g", 0.25, 0.25, 0.3369], ["Ga", "8m", 0.0001, 0.9999, 0.0901], ["Ga", "8m", 0.0206, 0.9794, 0.5785]], "relaxed_in": "r²SCAN", "starting_structure": "a calculated one from the Alexandria database"}, "values": {"plasma_frequency_eV": 3.64, "rms_fermi_velocity_1e5_m_per_s": 6.28, "resistivity_times_mean_free_path_1e-16_ohm_m2": 25.9, "lowest_plasma_frequency_eV": 2.58, "highest_plasma_frequency_eV": 4.07, "resistivity_times_mean_free_path_along_best_axis_1e-16_ohm_m2": 21.3, "resistivity_times_mean_free_path_along_worst_axis_1e-16_ohm_m2": 45.8}, "ground_state": {"method": "r²SCAN", "program": "dft", "energy_above_hull_meV_per_atom": 17, "magnetic_order": "none"}, "notes_on_the_results": {"notes": ["The plasma frequency is 4.07 eV in the ab plane and 2.58 along c, with a root mean square of 3.64. On their own k-mesh, these sums have 0.26 states per eV and atom at the Fermi level.", "The resistivity times λ is 21.3 × 10⁻¹⁶ Ω m² in the ab plane and 45.8 along c, with a harmonic mean of 25.9.", "The remaining notes are on the crystal's structure and ground state.", "The crystal's relaxation moved far from the starting structure."]}, "run_times": {"this_property": ["r²SCAN single point with band energies, 9 runs (30 atoms, 100 k-points): from 44 s (bands at 24 k-points) to 3.9 min (bands at 320 k-points) on 16 vCPUs (Intel Xeon), summing to 21 min.", "BoltzTraP2, band interpolation and Boltzmann transport, 5 runs (30 atoms): from 2 s (10 bands, 24 irreducible k-points) to 11 s (11 bands, 594 irreducible k-points) on 4 vCPUs, summing to 24 s.", "Together these used 5.5 vCPU-hours."]}}